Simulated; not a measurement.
{"formula": "PdAg14Au", "space_group": "Amm2", "property": "Bader charges", "method": {"name": "r²SCAN, with Bader's analysis of the density", "program": "our DFT code", "known_error": "In our tests on over 100 crystals, our DFT code's and VASP's mean charges of an element differed by 0.01 e in the median, and by about 0.3 e at most, in perchlorates, where our DFT code's match a calculation with all the electrons."}, "notes": ["Sites are numbered by element in the order of the structure's list, and are given only where an element's atoms differ by 0.05 e or more.", "A Bader charge is not an oxidation state: in a salt it's usually smaller, and in an alloy it also counts how the atoms share the space.", "Our own script averages the atoms' charges, and gives any maximum of the density on a bond between two like atoms of a non-metal or metalloid to those atoms.", "Electrons between the atoms, as in an electride, count as an atom's unless the density has a maximum there.", "The values leave out spin–orbit coupling."], "structure": {"cell": {"a": 9.463, "b": 5.791, "c": 10.004}, "sites": [["Pd", "2a", 0, 0, 0], ["Ag", "2b", 0.5, 0, 0.1658], ["Ag", "2b", 0.5, 0, 0.6656], ["Ag", "4c", 0.2494, 0, 0.8338], ["Ag", "4c", 0.2504, 0, 0.3329], ["Ag", "4d", 0, 0.2501, 0.2505], ["Ag", "4e", 0.5, 0.2499, 0.4159], ["Ag", "8f", 0.2483, 0.2485, 0.0828], ["Au", "2a", 0, 0, 0.4999]], "relaxed_in": "r²SCAN", "starting_structure": "a calculated one from the Alexandria database"}, "values": {"mean_charges_e": {"Pd": -0.19, "Ag": 0.04, "Au": -0.33}, "charges_of_unlike_sites_e": {"Ag1": 0.01, "Ag2": 0.0, "Ag3": 0.02, "Ag4": 0.05, "Ag5": 0.09, "Ag6": 0.0, "Ag7": 0.05}, "mean_basin_volumes_Å3": {"Pd": 17.4, "Ag": 16.9, "Au": 19.5}}, "ground_state": {"method": "r²SCAN", "program": "our DFT code", "energy_above_hull_meV_per_atom": 6, "magnetic_order": "none"}, "run_times": {"this_property": ["Our DFT code, r²SCAN single point with Bader charges (16 atoms, 768 k-points): 1.9 min on 16 vCPUs (Intel Xeon)."]}}